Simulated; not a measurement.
{"formula": "RbK5H6", "space_group": "C2/m", "property": "band gap", "method": {"name": "HSE06, without phonons or spin–orbit coupling, but for the values that name the coupling", "program": "dft", "known_error": "In our tests on crystals other than halides to which it gave 4 to 6 eV, HSE06 missed 14 measured band gaps by 0.4 eV on average, nearly always too narrow, and 28 edges of absorption by as much, either way."}, "notes": ["Coordinates of k are in the reciprocal axes of the conventional cell."], "structure": {"cell": {"a": 7.004, "b": 12.133, "c": 7, "beta": 109.48}, "sites": [["Rb", "2a", 0, 0, 0], ["K", "2d", 0, 0.5, 0.5], ["K", "4g", 0, 0.3334, 0], ["K", "4h", 0, 0.1676, 0.5], ["H", "4i", 0.2569, 0, 0.7437], ["H", "8j", 0.2442, 0.3288, 0.747]], "relaxed_in": "r²SCAN", "starting_structure": "a calculated one from the Alexandria database"}, "values": {"band_gap_eV": 4.36, "gap_type": "direct", "valence_top_at": "Γ", "conduction_bottom_at": "Γ", "least_direct_gap_eV": 4.36, "band_gap_with_spin_orbit_eV": 4.36}, "ground_state": {"method": "r²SCAN", "program": "dft", "energy_above_hull_meV_per_atom": 3, "band_gap_eV": 3.75, "magnetic_order": "none"}, "notes_on_the_results": {"notes": ["The valence bands are as high at the zone-boundary point k = (0, 1, 0), to within 0.01 eV.", "Spin–orbit coupling doesn't change the gap in r²SCAN on this structure, and so is taken not to change HSE06's."]}, "run_times": {"this_property": ["HSE06 single point with band energies (12 atoms, 3×3×3 k-mesh, bands at 6 k-points): 13 s on 16 vCPUs (Intel Xeon).", "r²SCAN+SOC single point with band energies (12 atoms, 36 k-points, with a search for the band edges over many further k-points): 14 s on 16 vCPUs (Intel Xeon).", "Together these used 7.2 vCPU-minutes.", "Of these, the runs added for a study of the band edges with spin–orbit coupling (methods run: r²SCAN+SOC) used 3.7 vCPU-minutes.", "A calculation may also rest on runs that weren't added for it."]}}